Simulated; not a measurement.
{"formula": "Rb2PdF6", "space_group": "Fm-3m", "property": "lattice thermal conductivity", "of": {"temperature_K": 600}, "method": {"name": "the phonons' Boltzmann equation with three-phonon, four-phonon and isotope scattering, and wave-like tunnelling between branches, on forces from r²SCAN", "program": "The DFT code, phono3py 4.13 and FourPhonon 1.3, with our own scripts for the force constants", "known_error": "In our tests near 300 K, some in PBEsol, crystals that were too anharmonic for this method or had imaginary modes came out at 0.3 to 4 times the measured value."}, "notes": ["The crystal is taken as perfectly ordered, and any mixing of its elements on one kind of site, as in a solid solution, would usually lower the conductivity, and greatly if their masses differ widely.", "Wavevectors q are in the reciprocal axes of the conventional cell.", "The remaining notes are on the crystal's structure and ground state.", "In our tests on compounds of Rh, Ir, Pd, Pt or Au with oxygen or a halogen, the gap in r²SCAN was typically 30 to 50% narrower than HSE06's, which may itself be too wide."], "caution": "Some of these results are doubtful; see the notes after them.", "structure": {"cell": {"a": 8.538}, "sites": [["Rb", "8c", 0.25, 0.25, 0.25], ["Pd", "4a", 0, 0, 0], ["F", "24e", 0.2246, 0, 0]], "relaxed_in": "r²SCAN", "starting_structure": "a calculated one from the Materials Project"}, "values": {"conductivity_W_per_m_K": null}, "ground_state": {"method": "r²SCAN", "program": "dft", "energy_above_hull_meV_per_atom": 0, "magnetic_order": "none"}, "notes_on_the_results": {"notes": ["The conductivity isn't settled, since at 600 K the calculated widths of its phonons are on average 32.0% of their frequencies, counting none as over 100%, and we trust this perturbation theory only up to 8%. Without four-phonon scattering, whose calculated rates are unsure once they are so high, the mean width would be 2.3%. The fitted force constants give no imaginary phonon.", "The solution itself came to 0.67 W/(m K), as a mean over directions. That and the figures below may be far off, and count as no values. In our tests, crystals that were too anharmonic mostly came out at 0.4 to 0.9 times their measured conductivities, but CuI at 4 times. The force constants were fitted to the forces in 56 randomly displaced supercells, with Born charges found by perturbation theory with r²SCAN.", "The heat capacity is 2.29 MJ/(m³ K). In displacements as large as classical thermal motion's, the cubic forces are 28% of the harmonic ones. The strongest bonds set that figure, which says little of a loosely held atom. Over all the modes, most of which carry little heat, the phonons' widths are on average 32.0% of their frequencies, and would be 2.3% without four-phonon scattering. Four-phonon collisions make 40% of the scattering of those that carry the heat.", "Half of the heat is carried by phonons below 35 cm⁻¹, and nine tenths below 62, in a spectrum that reaches 626 and whose widest gap runs from 291 to 540. Half is carried by free paths of over 3.0 nm, in modes that hold 1.7% of the heat capacity. Half is carried by phonons that are faster than 1.5 km/s, and half by those that live longer than 2.0 ps. These medians follow whichever modes still carry the heat, so more scattering can raise them.", "By frequency, in steps of 10 cm⁻¹ from zero, the shares of the heat are 4, 18, 13, 24, 20, 10, 5 and 2%, with 5% above 80. By branch, counted from the lowest at each wavevector, the first 6 carry 29, 30, 32, 1, 2 and 1%, and the other 21 together 5%.", "These are the 8 modes with the largest shares of the heat on this mesh of 1,331 wavevectors, each with its number of equivalent wavevectors, its frequency, speed and lifetime, and their joint share: branch 3 at q = (1/11, 1/11, 1/11), ×8, 17 cm⁻¹, 2.8 km/s, 6.7 ps, 5.2%; branch 3 at q = (3/11, 1/11, 1/11), ×24, 32 cm⁻¹, 2.6 km/s, 3.1 ps, 4.4%; branch 3 at q = (2/11, 0, 0), ×6, 20 cm⁻¹, 2.7 km/s, 7.5 ps, 3.9%; branch 3 at q = (2/11, 2/11, 0), ×12, 28 cm⁻¹, 2.6 km/s, 3.1 ps, 2.5%; branch 2 at q = (1/11, 1/11, 1/11), ×8, 9 cm⁻¹, 1.5 km/s, 10 ps, 2.2%; branch 1 at q = (1/11, 1/11, 1/11), ×8, 9 cm⁻¹, 1.5 km/s, 10 ps, 2.2%; branch 2 at q = (3/11, 1/11, 1/11), ×24, 18 cm⁻¹, 1.6 km/s, 4.1 ps, 2.1%; branch 1 at q = (2/11, 2/11, 0), ×12, 15 cm⁻¹, 1.5 km/s, 7.3 ps, 1.8%. The modes nearest Γ also stand for the longer waves that the mesh misses, so their shares, and those of the lowest frequencies, depend on the mesh. The four-phonon rates are sampled at random, so the lifetime and share of a mode that is scattered mostly that way can be far off.", "It would be 78% higher without four-phonon scattering, the same with one isotope of each element, and the same by relaxation times. Tunnelling between modes gives 56% of it, or 0.37 W/(m K), which is left out of the shares of the heat above. Our own correction for the longest sound waves, which phono3py's mesh samples poorly, gives 4% of the conductivity. In grains of 100 nm, whose walls scatter every phonon, it is 0.65 W/(m K), or 97% as much. That includes 0.37 W/(m K) of tunnelling, which was calculated again with the walls' scattering added to the modes' widths. Of the heat in those grains, tunnelling aside, half is carried below 36 cm⁻¹ and nine tenths below 63, and the lowest three branches carry 91%. Tunnelling isn't calculated again for the mean values without four-phonon scattering and with one isotope of each element, but is held at 0.37 W/(m K).", "By the fitted force constants, the lowest optical mode at Γ is 77 cm⁻¹, with 100% of its kinetic energy on F; and the lowest mode of the waves that double the cell, at L, is 37 cm⁻¹, moving the atoms mostly across the wavevector, with 37% of its kinetic energy on Rb, 32% on Pd and 31% on F. Under 40 cm⁻¹ the fit can be off by tens of cm⁻¹, and can hide a weak instability. A mode can be low because its atoms are heavy, so these shares needn't show which atom is held most loosely.", "At 600 K its phonons are strongly damped. Heat then also shifts their frequencies, which is left out, and can change the value by a third or more.", "A separate calculation of its harmonic spectrum, by frozen waves, found no imaginary mode at its own wavevectors."]}, "run_times": {"this_property": ["Drawing of randomly displaced supercells: 1 s on 4 vCPUs (Intel Xeon).", "r²SCAN single point, 48 runs: from 8 s (27 atoms, 4 k-points) to 20 s (36 atoms, 2×2×2 k-mesh) on 4 vCPUs (AMD EPYC), summing to 12 min.", "r²SCAN single point, 12 runs (45 atoms): from 7 s (2×2×2 k-mesh) to 14 s (12 k-points) on 16 vCPUs (AMD EPYC), summing to 2.0 min.", "r²SCAN DFPT permittivity and Born charges with their ground state (9 atoms, 5×5×5 k-mesh, further k-points of its own for the field's response): 15 s on 4 vCPUs (AMD EPYC).", "phono3py and FourPhonon, phonon Boltzmann transport with three-phonon scattering and randomly sampled four-phonon processes, after a fit of force constants to given forces (9 atoms, 1,331 three-phonon q-points): 62 s on 16 vCPUs (Intel Xeon).", "Together these used 98 vCPU-minutes."]}}